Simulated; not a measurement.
{"formula": "C8H11BO4", "space_group": "P-1", "property": "electric field gradients and quadrupole couplings", "method": {"name": "r²SCAN+rVV10", "program": "dft", "known_error": "In our tests on 74 crystals, 83 quadrupole couplings of various elements lay typically 10% from the measured ones, and within 25% four times in five, though small ones can be far off."}, "notes": ["The gradients are for atoms at rest. Vzz is the tensor's principal value of largest size. A coupling is the size of eQVzz/h, for the isotope's tabulated quadrupole moment Q (Stone, IAEA, INDC(NDS)-0833, 2021). A site's number counts its element's sites in the structure's order.", "Our tests had no ²H. Where water or a CH₃, NH₃ or NH₄ group turns, a measured coupling is an average, and can be far smaller.", "The remaining notes are on the crystal's structure and ground state.", "In a crystal of molecules, the gap in r²SCAN+rVV10 was typically 35 to 45% narrower than by G₀W₀ in our tests."], "caution": "Some of these results are doubtful; see the notes after them.", "structure": {"cell": {"a": 6.865, "b": 7.718, "c": 7.879, "alpha": 95.98, "beta": 93.64, "gamma": 95.6}, "sites": [["C", "2i", 0.0113, 0.3324, 0.3313], ["C", "2i", 0.0618, 0.6266, 0.8271], ["C", "2i", 0.1181, 0.772, 0.5796], ["C", "2i", 0.1767, 0.9071, 0.3255], ["C", "2i", 0.2504, 0.6825, 0.8988], ["C", "2i", 0.3076, 0.8309, 0.6469], ["C", "2i", 0.3599, 0.2055, 0.9845], ["C", "2i", 0.3736, 0.7856, 0.8064], ["H", "2i", 0.0368, 0.4538, 0.1042], ["H", "2i", 0.0933, 0.9222, 0.207], ["H", "2i", 0.2261, 0.0361, 0.3928], ["H", "2i", 0.2097, 0.2967, 0.6089], ["H", "2i", 0.2091, 0.1446, 0.967], ["H", "2i", 0.3015, 0.8345, 0.2974], ["H", "2i", 0.2985, 0.6463, 0.0226], ["H", "2i", 0.3616, 0.3478, 0.9963], ["H", "2i", 0.4091, 0.9082, 0.5784], ["H", "2i", 0.4403, 0.16, 0.8761], ["H", "2i", 0.4657, 0.5492, 0.3539], ["B", "2i", 0.2255, 0.4032, 0.3975], ["O", "2i", 0.0464, 0.8102, 0.4238], ["O", "2i", 0.3089, 0.3605, 0.5502], ["O", "2i", 0.3335, 0.5075, 0.302], ["O", "2i", 0.4398, 0.1503, 0.1391]], "relaxed_in": "r²SCAN+rVV10", "starting_structure": "a measured one from the Crystallography Open Database"}, "values": {"sites": {"C1": {"Vzz_1e21_V_per_m2": 2.12, "asymmetry": 0.9}, "C2": {"Vzz_1e21_V_per_m2": 3.47, "asymmetry": 0.07}, "C3": {"Vzz_1e21_V_per_m2": -3.77, "asymmetry": 0.13}, "C4": {"Vzz_1e21_V_per_m2": 4.73, "asymmetry": 0.01}, "C5": {"Vzz_1e21_V_per_m2": 1.57, "asymmetry": 0.37}, "C6": {"Vzz_1e21_V_per_m2": 0.96, "asymmetry": 0.2}, "C7": {"Vzz_1e21_V_per_m2": 4.56, "asymmetry": 0.04}, "C8": {"Vzz_1e21_V_per_m2": -3.64, "asymmetry": 0.01}, "H1": {"Vzz_1e21_V_per_m2": 2.91, "asymmetry": 0.06, "isotope": "2H", "quadrupole_coupling_size_MHz": 0.201, "highest_NQR_line_MHz": 0.154}, "H2": {"Vzz_1e21_V_per_m2": 2.83, "asymmetry": 0.1, "isotope": "2H", "quadrupole_coupling_size_MHz": 0.195, "highest_NQR_line_MHz": 0.151}, "H3": {"Vzz_1e21_V_per_m2": 2.73, "asymmetry": 0.07, "isotope": "2H", "quadrupole_coupling_size_MHz": 0.188, "highest_NQR_line_MHz": 0.144}, "H4": {"Vzz_1e21_V_per_m2": 3.86, "asymmetry": 0.09, "isotope": "2H", "quadrupole_coupling_size_MHz": 0.267, "highest_NQR_line_MHz": 0.206}, "H5": {"Vzz_1e21_V_per_m2": 2.81, "asymmetry": 0.1, "isotope": "2H", "quadrupole_coupling_size_MHz": 0.194, "highest_NQR_line_MHz": 0.15}, "H6": {"Vzz_1e21_V_per_m2": 2.72, "asymmetry": 0.07, "isotope": "2H", "quadrupole_coupling_size_MHz": 0.188, "highest_NQR_line_MHz": 0.144}, "H7": {"Vzz_1e21_V_per_m2": 2.84, "asymmetry": 0.1, "isotope": "2H", "quadrupole_coupling_size_MHz": 0.197, "highest_NQR_line_MHz": 0.152}, "H8": {"Vzz_1e21_V_per_m2": 2.69, "asymmetry": 0.08, "isotope": "2H", "quadrupole_coupling_size_MHz": 0.186, "highest_NQR_line_MHz": 0.143}, "H9": {"Vzz_1e21_V_per_m2": 2.99, "asymmetry": 0.1, "isotope": "2H", "quadrupole_coupling_size_MHz": 0.207, "highest_NQR_line_MHz": 0.16}, "H10": {"Vzz_1e21_V_per_m2": 2.72, "asymmetry": 0.08, "isotope": "2H", "quadrupole_coupling_size_MHz": 0.188, "highest_NQR_line_MHz": 0.144}, "H11": {"Vzz_1e21_V_per_m2": 3.35, "asymmetry": 0.09, "isotope": "2H", "quadrupole_coupling_size_MHz": 0.231, "highest_NQR_line_MHz": 0.178}, "B": {"Vzz_1e21_V_per_m2": 2.92, "asymmetry": 0.44, "Vzz_axis": "at 90° to its shortest bond (to O)", "isotope": "11B", "quadrupole_coupling_size_MHz": 2.86, "highest_NQR_line_MHz": 1.48}, "O1": {"Vzz_1e21_V_per_m2": 16.9, "asymmetry": 0.77, "isotope": "17O", "quadrupole_coupling_size_MHz": 10.5, "highest_NQR_line_MHz": 2.87}, "O2": {"Vzz_1e21_V_per_m2": 10.6, "asymmetry": 0.47, "isotope": "17O", "quadrupole_coupling_size_MHz": 6.57, "highest_NQR_line_MHz": 1.89}, "O3": {"Vzz_1e21_V_per_m2": 10.3, "asymmetry": 0.19, "isotope": "17O", "quadrupole_coupling_size_MHz": 6.36, "highest_NQR_line_MHz": 1.89}, "O4": {"Vzz_1e21_V_per_m2": 17.2, "asymmetry": 0.69, "isotope": "17O", "quadrupole_coupling_size_MHz": 10.7, "highest_NQR_line_MHz": 2.97}}}, "ground_state": {"method": "r²SCAN+rVV10", "program": "dft", "energy_above_hull_meV_per_atom": 208, "magnetic_order": "none"}, "notes_on_the_results": {"notes": ["By Löwdin's projections, B's p orbital along the axis of Vzz holds 0.50 electrons, and the two across it 0.65 each on average. These counts move charge from anions to cations, so they compare only between sites with like neighbours, and to about 0.03 electron. In our tests an imbalance of under 0.2 electron followed the gradient poorly.", "Where the asymmetry is near 1, Vzz's sign and axis say little.", "The remaining notes are on the crystal's structure and ground state.", "Its volume ends 6% smaller than in the measured structure from which it began. The calculation leaves out thermal and zero-point expansion."]}, "run_times": {"this_property": ["r²SCAN+rVV10 single point with electric field gradients (48 atoms, 112 k-points): 27 s on 16 vCPUs (Intel Xeon).", "r²SCAN+rVV10 single point (48 atoms, 112 k-points): 37 s on 16 vCPUs (Intel Xeon).", "Together these used 17 vCPU-minutes."]}}